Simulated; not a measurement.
{"formula": "AlSiS3", "space_group": "P-31m", "property": "lattice thermal conductivity", "of": {"temperature_K": 300}, "method": {"name": "the phonons' Boltzmann equation with three-phonon, four-phonon and isotope scattering, and wave-like tunnelling between branches, on forces from r²SCAN+rVV10", "program": "The DFT code, phono3py 4.13 and FourPhonon 1.3, with our own scripts for the force constants", "known_error": "In our test of r²SCAN+rVV10 near 300 K on 14 crystals of layers or chains, and none of molecules, it was typically a factor of 1.4 from the measured value, and mostly too high."}, "notes": ["The conductivity is a mean over directions, for the perfect lattice as it is at 0 K, whether or not that survives to this temperature.", "The force constants were fitted to the forces in 96 randomly displaced supercells, with Born charges found by perturbation theory with r²SCAN.", "The strongest bonds set the cubic forces' share, which says little of a loosely held atom.", "The carriers' medians are weighted by the heat that each mode carries, and that of the free path needn't be the product of the other two. These medians follow whichever modes still carry the heat, so more scattering can raise them.", "Branches are counted from the lowest at each wavevector.", "The phonons' mesh has 1,089 wavevectors, and a listed mode's share of the heat is that of all its equivalent wavevectors together. The modes nearest Γ also stand for the longer waves that the mesh misses, so their shares, and those of the lowest frequencies, depend on the mesh.", "Tunnelling between branches is in the conductivity, and is left out of the shares of the heat and of the medians.", "The crystal is taken as perfectly ordered, and any mixing of its elements on one kind of site, as in a solid solution, would usually lower the conductivity, and greatly if their masses differ widely.", "Wavevectors q are in the reciprocal axes of the conventional cell.", "The remaining notes are on the crystal's structure and ground state.", "The gap in r²SCAN+rVV10 is typically 20 to 30% too narrow, by our tests."], "caution": "Some of these results are doubtful; see the notes after them.", "values": {"conductivity_W_per_m_K": 13, "conductivity_by_axis_W_per_m_K": null, "isotopically_pure_conductivity_W_per_m_K": 13, "conductivity_in_100_nm_grains_W_per_m_K": 7.9, "frequency_below_which_heat_is_carried_in_100_nm_grains_cm-1": {"50%": 95, "90%": 214}, "percent_of_heat_by_the_lowest_three_branches_in_100_nm_grains": 75, "lattice_thermal_diffusivity_mm2_per_s": 7.3, "isochoric_heat_capacity_MJ_per_m3_K": 1.77, "heat_carriers": {"median_free_path_nm": 59, "median_speed_km_per_s": 4.5, "median_lifetime_ps": 9.6, "percent_of_heat_capacity_that_carries_half_the_heat": 1.6}, "frequency_below_which_heat_is_carried_cm-1": {"50%": 82, "90%": 163}, "percent_of_heat_by_frequency_cm-1": {"0 to 50": 28, "50 to 75": 16, "75 to 100": 21, "100 to 125": 13, "125 to 150": 6, "150 to 175": 7, "175 to 200": 2, "200 to 225": 1, "225 to 250": 2, "over 250": 3}, "percent_of_heat_by_branch": {"1": 19, "2": 26, "3": 39, "4": 4, "5": 2, "6": 2, "7 to 30": 8}, "modes_that_carry_the_most_heat": [{"branch": 3, "at": "q = (1/11, 0, 1/9)", "equivalent_wavevectors": 12, "frequency_cm-1": 49, "speed_km_per_s": 7.9, "lifetime_ps": 33, "percent_of_heat": 6.0}, {"branch": 3, "at": "q = (1/11, 0, 0)", "equivalent_wavevectors": 6, "frequency_cm-1": 48, "speed_km_per_s": 8.0, "lifetime_ps": 35, "percent_of_heat": 3.6}, {"branch": 3, "at": "q = (1/11, 0, 2/9)", "equivalent_wavevectors": 12, "frequency_cm-1": 51, "speed_km_per_s": 7.4, "lifetime_ps": 27, "percent_of_heat": 3.5}, {"branch": 2, "at": "q = (1/11, 0, 1/9)", "equivalent_wavevectors": 12, "frequency_cm-1": 30, "speed_km_per_s": 4.8, "lifetime_ps": 39, "percent_of_heat": 2.8}, {"branch": 2, "at": "q = (1/11, 0, 4/9)", "equivalent_wavevectors": 12, "frequency_cm-1": 52, "speed_km_per_s": 7.2, "lifetime_ps": 20, "percent_of_heat": 2.4}, {"branch": 1, "at": "q = (1/11, 0, 2/9)", "equivalent_wavevectors": 12, "frequency_cm-1": 33, "speed_km_per_s": 4.5, "lifetime_ps": 34, "percent_of_heat": 1.8}, {"branch": 2, "at": "q = (1/11, 0, 0)", "equivalent_wavevectors": 6, "frequency_cm-1": 29, "speed_km_per_s": 5.0, "lifetime_ps": 40, "percent_of_heat": 1.6}, {"branch": 2, "at": "q = (1/11, 0, 1/3)", "equivalent_wavevectors": 12, "frequency_cm-1": 50, "speed_km_per_s": 4.3, "lifetime_ps": 30, "percent_of_heat": 1.4}], "heat_capacity_weighted_anharmonic_linewidth_percent_of_frequency": 1.2, "cubic_forces_at_classical_thermal_displacements_percent_of_harmonic": 14, "four_phonon_percent_of_heat_carrying_phonons_scattering": 4, "tunnelling_percent_of_conductivity": 3}, "structure": {"cell": {"a": 5.94, "c": 6.411}, "sites": [["Al", "2c", "1/3", "2/3", 0], ["Si", "2e", 0, 0, 0.1718], ["S", "6k", 0.3525, 0, 0.2398]], "relaxed_in": "r²SCAN+rVV10", "starting_structure": "a calculated one from the Alexandria database"}, "ground_state": {"method": "r²SCAN+rVV10", "program": "dft", "energy_above_hull_meV_per_atom": 47, "magnetic_order": "none"}, "notes_on_the_results": {"notes": ["The values by direction aren't settled, since the mesh of phonons is too coarse for them.", "The conductivity would be 4% higher without four-phonon scattering, and 4% lower in the relaxation-time approximation.", "Our own correction for the longest sound waves, which phono3py's mesh samples poorly, gives 7% of the conductivity.", "The grains' walls are taken to scatter every phonon. The conductivity in grains includes 0.34 W/(m K) of tunnelling, which was calculated again with the walls' scattering added to the modes' widths.", "By the fitted force constants, the lowest optical mode at Γ is 151 cm⁻¹, moving the atoms mostly perpendicular to c, with 80% of its kinetic energy on S and 16% on Si; and the lowest mode of the waves that double the cell, at A, is 22 cm⁻¹, moving the atoms mostly perpendicular to c, with 63% of its kinetic energy on S, 19% on Si and 18% on Al. Under 40 cm⁻¹ the fit can be off by tens of cm⁻¹, and can hide a weak instability. A mode can be low because its atoms are heavy, so these shares needn't show which atom is held most loosely.", "A separate calculation of its harmonic spectrum, by frozen waves, found no imaginary mode at its own wavevectors.", "The remaining notes are on the crystal's structure and ground state.", "An estimate puts this formula's other structure higher. It rests on a stored DFT result in the DFT code's r²SCAN, shifted by a fit to the scale of the DFT code's r²SCAN+rVV10. Only the shift depends on a structure that a learned potential relaxed."]}, "run_times": {"this_property": ["Drawing of randomly displaced supercells: 1 s on 4 vCPUs (AMD EPYC).", "r²SCAN+rVV10 single point, 92 runs: from 4 s (40 atoms, 9 k-points) to 17 s (50 atoms, 6 k-points) on 16 vCPUs, summing to 12 min.", "r²SCAN+rVV10 single point, 8 runs (30 atoms): from 12 s (2×2×2 k-mesh) to 15 s (9 k-points) on 4 vCPUs (Intel Xeon), summing to 1.8 min.", "r²SCAN DFPT permittivity and Born charges with their ground state (10 atoms, 81 k-points, further k-points of its own for the field's response): 13 s on 16 vCPUs (AMD EPYC).", "phono3py and FourPhonon, phonon Boltzmann transport with three-phonon scattering and randomly sampled four-phonon processes, after a fit of force constants to given forces (10 atoms, 1,089 three-phonon q-points): 5.8 min on 16 vCPUs (AMD EPYC).", "Together these used 4.8 vCPU-hours."]}}